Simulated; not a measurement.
{"formula": "Tl2HfSe3", "space_group": "P2_1/m", "property": "point defect", "of": {"defect": "interstitial H"}, "method": {"name": "r²SCAN+rVV10 supercell at one k-point, searched from several starting structures in PBEsol, corrected for its size, and set against HSE06's band edges", "program": "VASP 6.6.1, with our DFT code for the band edges and the permittivity, and pydefect 0.10.1 for the correction", "known_error": "Hydrogen's levels were 0.07 eV from measured ones on average in eight semiconductors; formation energies were 0.5 eV off for Schottky and Frenkel pairs, nearly all in halides, and a like calculation of neutral oxygen vacancies was 0.8 eV off."}, "notes": ["Charges from +1 to −1 were calculated, in a supercell of 48 atoms whose images lie 11.3 Å apart. There, at one mean-value k-point, away from Γ, VASP relaxed eleven defect structures with PBEsol, and then, with r²SCAN+rVV10, the best at each charge that the defect held. A relaxation stops, often at its first step in the second functional, once it is predicted to gain under 4 meV more in the first or 8 meV in the second, and that gain is counted. One that runs out of steps may have up to 50 meV left. The size correction (after Kumagai and Oba) uses a static permittivity of 21 to 29 by axis.", "H₂ is taken as no richer than at 1000 K and 1 bar, and all else is at 0 K.", "Only its likeliest places were calculated, so a lower one may have been missed. Only the nearest neighbours are listed, so longer bonds may be left out.", "The remaining notes are on the crystal's structure and ground state.", "Without spin–orbit coupling, a narrow gap in r²SCAN+rVV10 of a compound of Sb, Te, Hg or Tl can be too wide as well as too narrow.", "With spin–orbit coupling a gap in r²SCAN+rVV10 is usually too narrow, so it needn't be nearer the real one than the gap without."], "values": {"host_band_gap_eV": 1.02, "stable_charges": [1, -1], "transition_levels": [{"charges": "+1/-1", "above_valence_band_eV": 0.43, "below_conduction_band_eV": 0.59}], "formation_energy_with_fermi_level_at_valence_band_top_eV": {"+1": 1.1, "-1": 1.96}, "formation_energy_with_fermi_level_in_mid_gap_eV": 1.45, "growth_for_these_energies": {"favours_the_defect": "most", "chemical_potentials_from_elements_at_0_K_eV": {"H": -0.71}, "in_equilibrium_with": ["H₂ gas at 1000 K and 1 bar"]}}, "structure": {"cell": {"a": 8.146, "b": 3.882, "c": 10.623, "beta": 97.39}, "sites": [["Tl", "2e", 0.0639, 0.25, 0.1587], ["Tl", "2e", 0.7504, 0.25, 0.5038], ["Hf", "2e", 0.4101, 0.25, 0.8345], ["Se", "2e", 0.1307, 0.25, 0.69], ["Se", "2e", 0.4526, 0.25, 0.2891], ["Se", "2e", 0.6913, 0.25, 0.0139]], "relaxed_in": "r²SCAN+rVV10", "starting_structure": "a measured one from the Crystallography Open Database"}, "ground_state": {"method": "r²SCAN+rVV10", "program": "our DFT code", "energy_above_hull_meV_per_atom": 0, "magnetic_order": "none"}, "notes_on_the_results": {"notes": ["Aligned by the mean electrostatic potential, HSE06's valence-band top lies 0.08 eV below r²SCAN+rVV10's, and its conduction-band bottom 0.20 eV above r²SCAN+rVV10's, whose gap is 0.75 eV with the supercell's settings. These values leave out spin–orbit coupling, which narrows the ground state's gap by 0.13 eV. Unless it is said below, a deep level stays put while those edges move, so its depth changes by that edge's shift.", "The level (+1/−1) takes more than one electron at once (negative U), and there the charge 0 lies 0.42 eV higher by a hydrogen-like estimate.", "At a charge of +1, it has 1 Se at 1.51 Å. At a charge of −1, it has 2 Hf at 1.88 Å."]}, "run_times": {"this_property": ["Our DFT code, r²SCAN single point, 2 runs (12 atoms): 16 s (30 k-points) and 35 s (120 k-points) on 4 vCPUs (AMD EPYC).", "Our DFT code, r²SCAN single point with band energies (12 atoms, 72 k-points, bands at 137 k-points): 18 s on 16 vCPUs (AMD EPYC).", "Our DFT code, r²SCAN single point with band energies (12 atoms, 72 k-points, bands at 28 k-points): 30 s on 4 vCPUs (AMD EPYC).", "Our DFT code, HSE06 single point with band energies (12 atoms, 48 k-points, bands at 1 k-point): 3.3 min on 16 vCPUs (AMD EPYC).", "Our DFT code, r²SCAN single point with band energies (12 atoms, 70 k-points, bands at 4 k-points): 19 s on 4 vCPUs (AMD EPYC).", "Our DFT code, r²SCAN DFPT Γ-point phonons, permittivity and Born charges with their ground state (12 atoms, 72 k-points, 270-point k-mesh for the density and further k-points of its own for the field's response): 11 s on one H100 GPU.", "pydefect, finite-size charge corrections, 11 runs: 1 to 2 s each on 4 vCPUs (AMD EPYC), summing to 21 s.", "Its runs, timed or not, include those on the perfect crystal, and any on an element, but not those behind its hull of competing phases."]}}